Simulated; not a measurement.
{"formula": "ZnSnF4", "space_group": "C2/c", "property": "spin–orbit splittings at the band edges", "method": {"name": "r²SCAN with spin–orbit coupling", "program": "dft", "known_error": "In our tests on 11 semiconductors with no atom heavier than tellurium, r²SCAN's split-off energies were typically 5% under the measured ones (in Carrier and Wei, arXiv:cond-mat/0403409), while its gaps are usually too narrow, and its spin splittings have had only one test against measurement (Sakano et al., arXiv:1205.3005)."}, "notes": ["The bands, and so the gap, were made self-consistent with spin–orbit coupling, with no atom moved.", "The crystal has an inversion, which with time reversal keeps every level twofold, so no band's spins are split.", "Coordinates of k are in the reciprocal axes of the conventional cell.", "The remaining notes are on the crystal's structure and ground state.", "The gap of a halide in r²SCAN is typically 25 to 35% too narrow, by our tests."], "caution": "The crystal's structure or ground state is in some doubt; see the notes after the results.", "values": {"r²SCAN_gap_without_the_coupling_eV": 3.54, "r²SCAN_gap_with_the_coupling_eV": 3.52, "valence_top_at": "near k = (0.21, 0.03, −0.18)", "conduction_bottom_at": "near k = (0.67, 0, −0.58)", "valence_spin_splitting_meV": 0, "valence_spin_splitting_coefficient_α_eV_Å": 0, "conduction_spin_splitting_meV": 0, "conduction_spin_splitting_coefficient_α_eV_Å": 0}, "structure": {"cell": {"a": 7.709, "b": 11.622, "c": 5.564, "beta": 124.48}, "sites": [["Zn", "4e", 0, 0.0474, 0.25], ["Sn", "4e", 0, 0.3399, 0.25], ["F", "8f", 0.1766, 0.0557, 0.6868], ["F", "8f", 0.1743, 0.1914, 0.2585]], "relaxed_in": "r²SCAN", "starting_structure": "a calculated one from the Alexandria database"}, "ground_state": {"method": "r²SCAN", "program": "dft", "energy_above_hull_meV_per_atom": 112, "magnetic_order": "none"}, "notes_on_the_results": {"notes": ["Without the coupling, neither edge is a threefold level that lies clear of the other bands, so no split-off energy is given.", "The remaining notes are on the crystal's structure and ground state.", "Another structure of this formula, one from Alexandria in space group P-1, lies 93 meV per atom below the crystal."]}, "run_times": {"this_property": ["r²SCAN+SOC single point with band energies (12 atoms, 54 k-points, with a search for the band edges over many further k-points): 7 s on 16 vCPUs (AMD EPYC)."]}}